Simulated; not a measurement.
{"formula": "Y2CSb", "space_group": "P6_3/mmc", "property": "orbital make-up of the electronic states", "method": {"name": "r²SCAN, with Löwdin's projections of the states", "program": "our DFT code", "known_error": "In our tests on 61 crystals, our DFT code and VASP agreed within 0.05 eV on a centre and 1 point on a share nine times in ten, but another choice of orbitals often changes a share by 10 to 60% of itself, and typically moves a centre by 0.1 eV, or by 0.3 for an early metal's d and 0.7 for a metal's p."}, "notes": ["Our DFT code projects the states on free atoms' orbitals, made orthogonal by Löwdin's method, and our own script averages over energy, so counts and shares are approximate.", "A shell's centre is the mean energy of the middle 80% of its filled states, over all its element's atoms, and its marks are the means around their 10% and 90% points. Its count includes its share of the bonds, so a formally empty shell has one too.", "Energies are from the Fermi level, and states are counted down to −17 eV. A shell may have gaps between its marks, so its centre is a mean and needn't be a level. Weight in a distant band can pull a mark far out, and the centre too.", "Densities of states are of both spins, and are converged to about 5%, except beside narrow peaks and in dips. Those at the Fermi level are averaged over about 0.1 eV, so beside a steep edge they take in its tail.", "The rest of the states lies in shells that aren't named, such as most elements' outer s, or in no orbital, as between the atoms. Most metals' empty p shells aren't projected on, so their neighbours' counts and shares take in part of that weight.", "The d shell of Y is wide enough to take in part of the neighbours' states, so its weight in the filled states and at the Fermi level can be too high.", "These states are calculated without spin–orbit coupling, which would split Sb 5p."], "values": {"filled_shells": {"Y 4d": {"electrons_per_atom": 1.9, "centre_eV": null, "lower_mark_eV": null, "upper_mark_eV": -1.0}, "C 2p": {"electrons_per_atom": 3.4, "centre_eV": -1.66, "lower_mark_eV": -2.8, "upper_mark_eV": -1.2}, "Sb 5s": {"electrons_per_atom": 1.6, "centre_eV": -9.24, "lower_mark_eV": -10.4, "upper_mark_eV": -6.8}, "Sb 5p": {"electrons_per_atom": 3.6, "centre_eV": -2.5, "lower_mark_eV": -4.0, "upper_mark_eV": -0.8}}, "states_at_the_fermi_level_per_eV_per_atom": 0.28, "mean_states_per_eV_per_atom_in_ranges_from_the_fermi_level": {"−1.5 to 0 eV": 0.67, "−0.3 to 0 eV": 0.25, "0 to 0.3 eV": 0.28, "0 to 1.5 eV": 0.43}, "shares_at_the_fermi_level_percent": {"Y 4d": 55, "Sb 5p": 39, "C 2p": 2, "Sb 5s": 1, "the rest": 3}, "states_at_the_fermi_level_per_eV_per_atom_of_its_element": {"Y 4d": 0.3, "C 2p": 0.023, "Sb 5s": 0.009, "Sb 5p": 0.44}}, "structure": {"cell": {"a": 3.698, "c": 14.957}, "sites": [["Y", "4f", "1/3", "2/3", 0.5889], ["C", "2a", 0, 0, 0], ["Sb", "2c", "1/3", "2/3", 0.25]], "relaxed_in": "r²SCAN", "starting_structure": "a calculated one from the Alexandria database"}, "ground_state": {"method": "r²SCAN", "program": "our DFT code", "energy_above_hull_meV_per_atom": 128, "magnetic_order": "none"}, "notes_on_the_results": {"notes": ["Part of Y 4d lies far down, among the s bands, which pull its lower mark down to −8.8 eV, and can pull its centre too, which comes out at −2.63 eV, so neither is given as a value.", "Within 1.5 eV of the Fermi level the density of states, per eV and atom and averaged over about 0.1 eV, is highest (2.48) at −1.40 eV. It stays above half of that from −1.63 to −1.18 eV, which reaches beyond those 1.5 eV. Within 1.5 eV of the Fermi level it is lowest (0.19) at −0.75 eV."]}, "run_times": {"this_property": ["Our DFT code, r²SCAN single point with density of states (8 atoms, 363 k-points, 2,000-point k-mesh for the density of states): 42 s on 4 vCPUs (Intel Xeon)."]}}